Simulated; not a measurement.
{"formula": "Nb6CoAl", "space_group": "Pm-3", "property": "Bader charges", "method": {"name": "r²SCAN, with Bader's analysis of the density", "program": "our DFT code", "known_error": "In our tests on over 100 crystals, our DFT code's and VASP's mean charges of an element differed by 0.01 e in the median, and by about 0.3 e at most, in perchlorates, where our DFT code's match a calculation with all the electrons."}, "notes": ["A Bader charge is not an oxidation state: in a salt it's usually smaller, and in an alloy it also counts how the atoms share the space.", "Our own script averages the atoms' charges, and gives any maximum of the density on a bond between two like atoms of a non-metal or metalloid to those atoms.", "Electrons between the atoms, as in an electride, count as an atom's unless the density has a maximum there.", "The remaining notes are on the crystal's structure and ground state.", "r²SCAN puts the magnetic metals Cr, Fe and Co too low in energy beside many of their compounds, so one that has been made can seem unstable, most of all where that element is among its competing phases.", "r²SCAN can give a metal moments that are too large, or that the real one lacks, and can choose the wrong order."], "structure": {"cell": {"a": 5.124}, "sites": [["Nb", "6f", 0.2441, 0, 0.5], ["Co", "1a", 0, 0, 0], ["Al", "1b", 0.5, 0.5, 0.5]], "relaxed_in": "r²SCAN", "starting_structure": "a calculated one from the Alexandria database"}, "values": {"mean_charges_e": {"Nb": 0.23, "Co": -1.09, "Al": -0.26}, "mean_basin_volumes_Å3": {"Nb": 17.1, "Co": 16.7, "Al": 15.2}}, "ground_state": {"method": "r²SCAN", "program": "our DFT code", "energy_above_hull_meV_per_atom": 58, "magnetic_order": "ferromagnetic"}, "run_times": {"this_property": ["Our DFT code, r²SCAN single point with Bader charges (8 atoms, 864 k-points, spin-polarised): 69 s on 4 vCPUs (AMD EPYC)."]}}